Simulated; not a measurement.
{"series": "added HCl, on a rearranged form of hydroxylated α-Al₂O₃(1-102), with terminal OH and bridging OH", "what_changes": "the coverage", "about": "These values are gathered from the members' own records, and the series may have further members that aren't given here. A pair of members is compared in the methods that have both. The methods disagree on it if two put it in opposite orders, each by more than any stated margin, and it's otherwise too close to tell if one is within that margin. Signs are counted likewise. A percentage is null where the mean size is within the margin. Agreement between methods doesn't show that they're right.", "quantities": [{"quantity": "the mean energy of HCl(g) → HCl(surface, split or whole), in eV", "methods_and_checks": ["r²SCAN+rVV10, on the lowest structures that a search on learned potentials and DFT's relaxations found. A mean or a change counts from the starting surface. RPBE, rev-vdW-DF2 and HSE06 are single points on the r²SCAN+rVV10 structures and lattice, and of those only rev-vdW-DF2 has dispersion. The cell keeps the untreated lattice, so a modified layer can be strained. Energies have no zero-point, thermal or spin–orbit terms, and none is a barrier. These values haven't been checked against measurements. The starting surface is a rearranged form, which a search with nothing added found below the surface as it was first made."], "members": [{"member": "0.8 per nm², or 1/5 for each (1×1) cell of the unreconstructed face", "note": "The added atoms lie on the surface, and break none of its back bonds. Still whole: 0 of the 1 HCl.", "r²SCAN+rVV10": -2.16, "RPBE": -1.45, "rev-vdW-DF2": -1.91, "HSE06": -1.88}, {"member": "1.6 per nm², or 2/5 for each (1×1) cell of the unreconstructed face", "note": "The added atoms lie on the surface, and break none of its back bonds. Still whole: 0 of the 2 HCl.", "r²SCAN+rVV10": -2.18, "RPBE": -1.45, "rev-vdW-DF2": -1.95, "HSE06": -1.89}, {"member": "3.3 per nm², or 4/5 for each (1×1) cell of the unreconstructed face", "note": "The added atoms lie on the surface, and break none of its back bonds. Still whole: 0 of the 4 HCl.", "r²SCAN+rVV10": -2.07, "RPBE": -1.24, "rev-vdW-DF2": -1.84, "HSE06": -1.73}, {"member": "4.9 per nm², or 6/5 for each (1×1) cell of the unreconstructed face", "note": "Back bonds broken in the cell: 5. Added atoms that lie beneath a neighbour, other than H on N, O or a halogen: 0. Atoms other than H, N, O, S and halogens that lie over 1.2 Å from the starting places that they best match: 1 Al (up to 4.6 Å; 1 lifted by over 1.5 Å, and at most 3.0). Still whole: 0 of the 6 HCl. New bonds to the starting surface's terminal groups aren't counted, though those can take part. The starting surface had 1 H₂O more.", "r²SCAN+rVV10": -1.81, "RPBE": -1.08, "rev-vdW-DF2": -1.6, "HSE06": -1.51}, {"member": "6.6 per nm², or 8/5 for each (1×1) cell of the unreconstructed face", "note": "Back bonds broken in the cell: 5. Added atoms that lie beneath a neighbour, other than H on N, O or a halogen: 0. Atoms other than H, N, O, S and halogens that lie over 1.2 Å from the starting places that they best match: 1 Al (up to 4.5 Å; 1 lifted by over 1.5 Å, and at most 3.0). Still whole: 1 of the 8 HCl. New bonds to the starting surface's terminal groups aren't counted, though those can take part.", "r²SCAN+rVV10": -1.46, "RPBE": -0.77, "rev-vdW-DF2": -1.28, "HSE06": -1.16}], "agreement": {"margin": 0.03, "all methods": {"on_each_member's_sign": {"agree": 5, "disagree": 0}, "on_each_pair's_order": {"agree": 9, "disagree": 0, "too_close_to_tell": 1}}, "RPBE against r²SCAN+rVV10": {"on_each_member's_sign": {"agree": 5, "disagree": 0}, "on_each_pair's_order": {"agree": 9, "disagree": 0, "too_close_to_tell": 1}, "mean_difference": 0.738, "mean_absolute_difference_as_percent_of_the_mean_size": 38.1, "mean_absolute_difference_in_changes_between_members_as_percent_of_their_mean_size": 16.8}, "rev-vdW-DF2 against r²SCAN+rVV10": {"on_each_member's_sign": {"agree": 5, "disagree": 0}, "on_each_pair's_order": {"agree": 9, "disagree": 0, "too_close_to_tell": 1}, "mean_difference": 0.22, "mean_absolute_difference_as_percent_of_the_mean_size": 11.4, "mean_absolute_difference_in_changes_between_members_as_percent_of_their_mean_size": 8.9}, "HSE06 against r²SCAN+rVV10": {"on_each_member's_sign": {"agree": 5, "disagree": 0}, "on_each_pair's_order": {"agree": 9, "disagree": 0, "too_close_to_tell": 1}, "mean_difference": 0.302, "mean_absolute_difference_as_percent_of_the_mean_size": 15.6, "mean_absolute_difference_in_changes_between_members_as_percent_of_their_mean_size": 7.3}}}, {"quantity": "the rise of the vacuum level over the slab's inside, in eV", "methods_and_checks": [{"for": ["0.8 per nm², or 1/5 for each (1×1) cell of the unreconstructed face", "1.6 per nm², or 2/5 for each (1×1) cell of the unreconstructed face", "3.3 per nm², or 4/5 for each (1×1) cell of the unreconstructed face"], "about": "r²SCAN+rVV10, on the lowest structures that a search on learned potentials and DFT's relaxations found. A mean or a change counts from the starting surface. RPBE, rev-vdW-DF2 and HSE06 are single points on the r²SCAN+rVV10 structures and lattice, and of those only rev-vdW-DF2 has dispersion. The cell keeps the untreated lattice, so a modified layer can be strained. Energies have no zero-point, thermal or spin–orbit terms, and none is a barrier. These values haven't been checked against measurements. The starting surface is a rearranged form, which a search with nothing added found below the surface as it was first made."}, {"for": ["4.9 per nm², or 6/5 for each (1×1) cell of the unreconstructed face", "6.6 per nm², or 8/5 for each (1×1) cell of the unreconstructed face"], "about": "r²SCAN+rVV10, on the lowest structures that a search on learned potentials and DFT's relaxations found. A mean or a change counts from the starting surface. RPBE, rev-vdW-DF2 and HSE06 are single points on the r²SCAN+rVV10 structures and lattice, and of those only rev-vdW-DF2 has dispersion. The cell keeps the untreated lattice, so a modified layer can be strained. Energies have no zero-point, thermal or spin–orbit terms, and none is a barrier. These values haven't been checked against measurements. The starting surface is a rearranged form, which a search with nothing added found below the surface as it was first made. A rebuilt layer's shift of levels depends on the structure that its search ended in, which all the methods share. In 76 such layers a second search moved it by a mean 22% (0.24 eV) in r²SCAN+rVV10, and by up to 2 eV, with a change of sign. It moved 78 plain overlayers' shifts by a mean 4%, and seven of those by 0.05 to 0.5 eV."}], "members": [{"member": "0.8 per nm², or 1/5 for each (1×1) cell of the unreconstructed face", "r²SCAN+rVV10": -0.06, "RPBE": -0.05, "rev-vdW-DF2": -0.07, "HSE06": -0.04}, {"member": "1.6 per nm², or 2/5 for each (1×1) cell of the unreconstructed face", "r²SCAN+rVV10": 0.34, "RPBE": 0.35, "rev-vdW-DF2": 0.3, "HSE06": 0.37}, {"member": "3.3 per nm², or 4/5 for each (1×1) cell of the unreconstructed face", "r²SCAN+rVV10": 1.23, "RPBE": 1.22, "rev-vdW-DF2": 1.15, "HSE06": 1.28}, {"member": "4.9 per nm², or 6/5 for each (1×1) cell of the unreconstructed face", "r²SCAN+rVV10": 1.55, "RPBE": 1.55, "rev-vdW-DF2": 1.45, "HSE06": 1.6}, {"member": "6.6 per nm², or 8/5 for each (1×1) cell of the unreconstructed face", "r²SCAN+rVV10": 1.93, "RPBE": 1.93, "rev-vdW-DF2": 1.81, "HSE06": 2.0}], "agreement": {"margin": 0.03, "all methods": {"on_each_member's_sign": {"agree": 5, "disagree": 0}, "on_each_pair's_order": {"agree": 10, "disagree": 0}}, "RPBE against r²SCAN+rVV10": {"on_each_member's_sign": {"agree": 5, "disagree": 0}, "on_each_pair's_order": {"agree": 10, "disagree": 0}, "mean_difference": 0.002, "mean_absolute_difference_as_percent_of_the_mean_size": 0.6, "mean_absolute_difference_in_changes_between_members_as_percent_of_their_mean_size": 1.0}, "rev-vdW-DF2 against r²SCAN+rVV10": {"on_each_member's_sign": {"agree": 5, "disagree": 0}, "on_each_pair's_order": {"agree": 10, "disagree": 0}, "mean_difference": -0.07, "mean_absolute_difference_as_percent_of_the_mean_size": 6.8, "mean_absolute_difference_in_changes_between_members_as_percent_of_their_mean_size": 5.4}, "HSE06 against r²SCAN+rVV10": {"on_each_member's_sign": {"agree": 5, "disagree": 0}, "on_each_pair's_order": {"agree": 10, "disagree": 0}, "mean_difference": 0.044, "mean_absolute_difference_as_percent_of_the_mean_size": 4.3, "mean_absolute_difference_in_changes_between_members_as_percent_of_their_mean_size": 2.3}}}, {"quantity": "the energy to take off H₂O(g), in eV", "methods_and_checks": ["r²SCAN+rVV10. Each value is one local removal from the lowest structure that a search found, with ligands from within 5 Å. What stays behind was only relaxed, so a value is an upper bound, and can jump by several eV between members with the atom that was within reach and how well its hole heals. All the methods share those structures, so their agreement doesn't make such a jump a trend in etching. None has been checked against a measurement. RPBE, rev-vdW-DF2 and HSE06 are single points on the r²SCAN+rVV10 structures and lattice, and of those only rev-vdW-DF2 has dispersion. The cell keeps the untreated lattice, so a modified layer can be strained. Energies have no zero-point, thermal or spin–orbit terms, and none is a barrier."], "members": [{"member": "0.8 per nm², or 1/5 for each (1×1) cell of the unreconstructed face", "note": "Bonds cut: 1 Al–O. It had 2 of its 2 ligands already.", "r²SCAN+rVV10": 1.9, "RPBE": 1.07, "rev-vdW-DF2": 1.68, "HSE06": 1.56}, {"member": "1.6 per nm², or 2/5 for each (1×1) cell of the unreconstructed face", "note": "Bonds cut: 1 Al–O. It had 2 of its 2 ligands already.", "r²SCAN+rVV10": 1.94, "RPBE": 1.07, "rev-vdW-DF2": 1.71, "HSE06": 1.61}, {"member": "3.3 per nm², or 4/5 for each (1×1) cell of the unreconstructed face", "note": "Bonds cut: 1 Al–O. It had 2 of its 2 ligands already. With the rest in its lowest known form it would be 1.85 eV in r²SCAN+rVV10.", "r²SCAN+rVV10": 2.01, "RPBE": 1.09, "rev-vdW-DF2": 1.76, "HSE06": 1.67}, {"member": "4.9 per nm², or 6/5 for each (1×1) cell of the unreconstructed face", "note": "Bonds cut: 2 Al–O and 1 O–H. It had 1 of its 2 ligands, and took 1 from other atoms. With the rest in its lowest known form it would be 1.70 eV in r²SCAN+rVV10.", "r²SCAN+rVV10": 2.13, "RPBE": 1.61, "rev-vdW-DF2": 1.97, "HSE06": 1.91}, {"member": "6.6 per nm², or 8/5 for each (1×1) cell of the unreconstructed face", "note": "Bonds cut: 1 Al–O. It had 2 of its 2 ligands already. With the rest in its lowest known form it would be 1.22 eV in r²SCAN+rVV10.", "r²SCAN+rVV10": 1.88, "RPBE": 1.33, "rev-vdW-DF2": 1.7, "HSE06": 1.68}], "agreement": {"margin": 0.03, "all methods": {"on_each_member's_sign": {"agree": 5, "disagree": 0}, "on_each_pair's_order": {"agree": 4, "disagree": 2, "too_close_to_tell": 4}}, "RPBE against r²SCAN+rVV10": {"on_each_member's_sign": {"agree": 5, "disagree": 0}, "on_each_pair's_order": {"agree": 4, "disagree": 2, "too_close_to_tell": 4}, "mean_difference": -0.738, "mean_absolute_difference_as_percent_of_the_mean_size": 37.4, "mean_absolute_difference_in_changes_between_members_as_percent_of_their_mean_size": 183.6}, "rev-vdW-DF2 against r²SCAN+rVV10": {"on_each_member's_sign": {"agree": 5, "disagree": 0}, "on_each_pair's_order": {"agree": 7, "disagree": 0, "too_close_to_tell": 3}, "mean_difference": -0.208, "mean_absolute_difference_as_percent_of_the_mean_size": 10.5, "mean_absolute_difference_in_changes_between_members_as_percent_of_their_mean_size": 37.7}, "HSE06 against r²SCAN+rVV10": {"on_each_member's_sign": {"agree": 5, "disagree": 0}, "on_each_pair's_order": {"agree": 7, "disagree": 1, "too_close_to_tell": 2}, "mean_difference": -0.286, "mean_absolute_difference_as_percent_of_the_mean_size": 14.5, "mean_absolute_difference_in_changes_between_members_as_percent_of_their_mean_size": 65.6}}}, {"quantity": "the energy to take off AlCl₃(g), in eV", "methods_and_checks": ["r²SCAN+rVV10. Each value is one local removal from the lowest structure that a search found, with ligands from within 5 Å. What stays behind was only relaxed, so a value is an upper bound, and can jump by several eV between members with the atom that was within reach and how well its hole heals. All the methods share those structures, so their agreement doesn't make such a jump a trend in etching. None has been checked against a measurement. RPBE, rev-vdW-DF2 and HSE06 are single points on the r²SCAN+rVV10 structures and lattice, and of those only rev-vdW-DF2 has dispersion. The cell keeps the untreated lattice, so a modified layer can be strained. Energies have no zero-point, thermal or spin–orbit terms, and none is a barrier."], "members": [{"member": "3.3 per nm², or 4/5 for each (1×1) cell of the unreconstructed face", "note": "Bonds cut: 5 Al–O and 2 Al–Cl. It had 1 of its 3 ligands, and took 2 from other atoms.", "r²SCAN+rVV10": 5.49, "RPBE": 3.04, "rev-vdW-DF2": 4.99, "HSE06": 4.37}, {"member": "4.9 per nm², or 6/5 for each (1×1) cell of the unreconstructed face", "note": "Bonds cut: 2 Al–O and 1 Al–Cl. It had 2 of its 3 ligands, and took 1 from other atoms.", "r²SCAN+rVV10": 4.09, "RPBE": 2.26, "rev-vdW-DF2": 3.67, "HSE06": 3.24}, {"member": "6.6 per nm², or 8/5 for each (1×1) cell of the unreconstructed face", "note": "Bonds cut: 5 Al–O, 1 Al–Cl and 1 Cl–H. It had 1 of its 3 ligands, and took 2 from other atoms. With the rest in its lowest known form it would be 2.60 eV in r²SCAN+rVV10.", "r²SCAN+rVV10": 3.66, "RPBE": 1.47, "rev-vdW-DF2": 3.38, "HSE06": 2.55}], "agreement": {"margin": 0.03, "all methods": {"on_each_member's_sign": {"agree": 3, "disagree": 0}, "on_each_pair's_order": {"agree": 3, "disagree": 0}}, "RPBE against r²SCAN+rVV10": {"on_each_member's_sign": {"agree": 3, "disagree": 0}, "on_each_pair's_order": {"agree": 3, "disagree": 0}, "mean_difference": -2.16, "mean_absolute_difference_as_percent_of_the_mean_size": 48.9, "mean_absolute_difference_in_changes_between_members_as_percent_of_their_mean_size": 33.9}, "rev-vdW-DF2 against r²SCAN+rVV10": {"on_each_member's_sign": {"agree": 3, "disagree": 0}, "on_each_pair's_order": {"agree": 3, "disagree": 0}, "mean_difference": -0.4, "mean_absolute_difference_as_percent_of_the_mean_size": 9.1, "mean_absolute_difference_in_changes_between_members_as_percent_of_their_mean_size": 12.0}, "HSE06 against r²SCAN+rVV10": {"on_each_member's_sign": {"agree": 3, "disagree": 0}, "on_each_pair's_order": {"agree": 3, "disagree": 0}, "mean_difference": -1.03, "mean_absolute_difference_as_percent_of_the_mean_size": 23.3, "mean_absolute_difference_in_changes_between_members_as_percent_of_their_mean_size": 14.8}}}]}